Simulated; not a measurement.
{"formula": "BiXeF9", "space_group": "P-1", "property": "Bader charges", "method": {"name": "r²SCAN+rVV10, with Bader's analysis of the density", "program": "our DFT code", "known_error": "In our tests on over 100 crystals, our DFT code's and VASP's mean charges of an element differed by 0.01 e in the median, and by about 0.3 e at most, in perchlorates, where our DFT code's match a calculation with all the electrons."}, "notes": ["Sites are numbered by element in the order of the structure's list, and are given only where an element's atoms differ by 0.05 e or more.", "A Bader charge is not an oxidation state: in a salt it's usually smaller, and in an alloy it also counts how the atoms share the space.", "Our own script averages the atoms' charges, and gives any maximum of the density on a bond between two like atoms of a non-metal or metalloid to those atoms.", "The values leave out spin–orbit coupling.", "The remaining notes are on the crystal's structure and ground state.", "In a crystal of molecules, the gap in r²SCAN+rVV10 was typically 35 to 45% narrower than by G₀W₀ in our tests."], "values": {"mean_charges_e": {"Bi": 3.0, "Xe": 2.38, "F": -0.6}, "charges_of_unlike_sites_e": {"F1": -0.55, "F2": -0.63, "F3": -0.62, "F4": -0.64, "F5": -0.63, "F6": -0.63, "F7": -0.56, "F8": -0.5, "F9": -0.62}, "mean_basin_volumes_Å3": {"Bi": 11.8, "Xe": 18.5, "F": 14.9}}, "structure": {"cell": {"a": 5.577, "b": 7.603, "c": 8.413, "alpha": 79.42, "beta": 69.84, "gamma": 85.88}, "sites": [["Bi", "2i", 0.2082, 0.3445, 0.245], ["Xe", "2i", 0.3037, 0.1676, 0.7144], ["F", "2i", 0.0146, 0.7954, 0.1067], ["F", "2i", 0.0687, 0.1159, 0.2337], ["F", "2i", 0.1418, 0.5527, 0.6752], ["F", "2i", 0.1313, 0.2274, 0.5138], ["F", "2i", 0.269, 0.4441, 0], ["F", "2i", 0.3287, 0.5512, 0.3105], ["F", "2i", 0.3634, 0.8804, 0.4467], ["F", "2i", 0.454, 0.1154, 0.8864], ["F", "2i", 0.4556, 0.7782, 0.787]], "relaxed_in": "r²SCAN+rVV10", "starting_structure": "a measured one from the Crystallography Open Database"}, "ground_state": {"method": "r²SCAN+rVV10", "program": "our DFT code", "energy_above_hull_meV_per_atom": 41, "magnetic_order": "none"}, "notes_on_the_results": {"notes": ["The remaining notes are on the crystal's structure and ground state.", "Its volume ends 9% smaller than in the measured structure from which it began. The calculation leaves out thermal and zero-point expansion."]}, "run_times": {"this_property": ["Our DFT code, r²SCAN+rVV10 single point with Bader charges (22 atoms, 128 k-points): 30 s on 16 vCPUs (AMD EPYC)."]}}